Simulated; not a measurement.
{"material": "bilayer Li₂Pt(OH)₆", "family": "bilayers of layered halides, oxides and other crystals", "design": {"layer": "Li2Pt(OH)6"}, "joint": "bilayer Li₂Pt(OH)₆", "method": "Two layers in vacuum, at 0 K, with their atoms and lattice relaxed in r²SCAN+rVV10 (PAW, 500 eV, and 700 eV for the lattice). They are also pressed up to 1.2 Å closer and relaxed again, and the lower minimum is kept. Stiffnesses are those between the layers' centres of mass, with each plane of atoms free to move as a whole, and that for shear is the mean of two directions. The parted layers keep the joint's lattice. Where a crystal has two unlike gaps that alternate, only one is calculated. Band gaps are found on a k-mesh, where any spin–orbit shift is r²SCAN's, and any shift to HSE06 is interpolated from a mesh that may be coarser. Energies and forces have no spin–orbit coupling or dipole correction. No other stacking, magnetic order or charge-density wave is sought.", "check_against_measurements": {"summary": "The gap was compared with those of 43 bulk crystals (Crystallography Open Database), 36 of them with halogens outermost. On the 40 that gave a value it was 0.02 Å too wide on average, and 0.11 Å off in a change between two of them, against 1.0 Å for predicting none. Only three had gaps under 2 Å, which came out about 0.16 Å too narrow, and without them the error is 0.09 Å against 0.46. All but one had at most 8 atoms in a layer's cell, as only half of the list does. The comparison leaves out hydroxides, which are unchecked, and five layers with pnictogens outermost that had been compared earlier, one of which was 1.1 Å wider than its bulk crystal. The stiffnesses were compared with 13 crystals' each, nearly all from a bulk crystal's elastic constants or vibrations, which needn't be a bilayer's. A change in the shear stiffness was off by a factor of 2.3, against 2.7 for predicting none, and one in the normal stiffness by a factor of 2.6, which is no better than predicting none. Without that same pnictogen the factors are 1.5 and 1.9. The work of separation is unchecked.", "properties": {"gap between the layers": {"bar": "met", "least_change_taken_as_resolved": "0.35 Å"}}, "failed": {"normal stiffness": "an error in a change of 0.96 in the logarithm, against a bar of 0.25 and 0.88 for predicting no change"}}, "start": "The layers began as they lie in a library's structure of the crystal, in space group 147, which a learned potential had relaxed. Their gap began at 0.95 Å. Once relaxed, they were pressed 1.2 Å closer and relaxed again, which led to the same energy, within 0.002 J/m².", "spins": "The calculation has no spin polarisation.", "k_mesh": [12, 12], "values": {"normal_stiffness_GPa_per_nm": 225.6, "breathing_mode_per_cm": 77.1, "breathing_mode_share_of_rigid_motion": 0.99, "shear_stiffness_GPa_per_nm": 194.1, "shear_modes_per_cm": [71.5, 71.5], "gap_between_outermost_nuclei_angstrom": 0.799, "nearest_atoms": "H–H", "nearest_distance_angstrom": 1.89, "work_of_separation_J_per_m2": 0.772, "rigid_pull_angstrom_and_J_per_m2": [[-0.3595, 0.2772], [-0.1795, 0.0552], [0.0005, 0.0], [0.1805, 0.0355], [0.3605, 0.1144], [0.5405, 0.2092], [0.7205, 0.3052], [0.9005, 0.3946], [1.0805, 0.4737]], "one_layer_as_it_lies_in_the_joint": {"method": "HSE06 plus r²SCAN's spin–orbit shift", "band_gap_eV": 4.72}, "bilayer": {"method": "HSE06 plus r²SCAN's spin–orbit shift", "band_gap_eV": 4.71}}, "structure_before_relaxing": {"lattice_angstrom": [[5.426, 0.0, 0.0], [-2.713, 4.6991, 0.0], [0.0, 0.0, 22.68]], "symbols": ["Li", "O", "Pt", "Li", "O", "O", "O", "O", "O", "H", "H", "H", "H", "H", "H", "Li", "O", "Pt", "Li", "O", "O", "O", "O", "O", "H", "H", "H", "H", "H", "H"], "positions_angstrom": [[0.0, 3.133, 9.341], [3.713, 0.009, 7.893], [0.0, 0.0, 9.002], [2.713, 1.566, 8.662], [-0.849, 1.488, 10.11], [-1.0, 4.69, 10.11], [1.848, 3.22, 10.11], [0.865, 1.479, 7.893], [3.562, 3.211, 7.893], [1.13, 4.097, 7.137], [4.113, 1.07, 10.866], [1.583, 0.602, 10.866], [2.443, 3.027, 10.866], [0.27, 1.672, 7.137], [-1.4, 3.629, 7.137], [0.0, 3.133, 14.018], [3.713, 0.009, 12.57], [0.0, 0.0, 13.678], [2.713, 1.566, 13.339], [-0.849, 1.488, 14.787], [-1.0, 4.69, 14.787], [1.848, 3.22, 14.787], [0.865, 1.479, 12.57], [3.562, 3.211, 12.57], [1.13, 4.097, 11.814], [4.113, 1.07, 15.543], [1.583, 0.602, 15.543], [2.443, 3.027, 15.543], [0.27, 1.672, 11.814], [-1.4, 3.629, 11.814]], "layer": [0, 0, 0, 0, 0, 0, 0, 0, 0, 0, 0, 0, 0, 0, 0, 1, 1, 1, 1, 1, 1, 1, 1, 1, 1, 1, 1, 1, 1, 1]}, "structure": {"lattice_angstrom": [[5.2978, 0.0, 0.0], [-2.6489, 4.588, 0.0], [0.0, 0.0, 22.68]], "symbols": ["Li", "O", "Pt", "Li", "O", "O", "O", "O", "O", "H", "H", "H", "H", "H", "H", "Li", "O", "Pt", "Li", "O", "O", "O", "O", "O", "H", "H", "H", "H", "H", "H"], "positions_angstrom": [[0.0, 3.059, 9.296], [3.634, -0.064, 8.012], [0.0, 0.0, 9.134], [2.649, 1.529, 8.782], [-0.889, 1.46, 10.193], [-0.939, 4.628, 10.193], [1.829, 3.088, 10.193], [0.776, 1.473, 8.012], [3.537, 3.179, 8.012], [1.22, 3.939, 7.283], [3.939, 1.047, 10.94], [1.586, 0.653, 10.94], [2.422, 2.888, 10.94], [0.153, 1.562, 7.283], [-1.372, 3.675, 7.283], [0.0, 3.059, 13.897], [3.588, -0.04, 12.487], [0.0, 0.0, 13.546], [2.649, 1.529, 13.384], [-0.888, 1.409, 14.668], [-0.985, 4.652, 14.668], [1.873, 3.115, 14.668], [0.82, 1.5, 12.487], [3.538, 3.128, 12.487], [1.063, 3.935, 11.739], [4.021, 0.913, 15.397], [1.429, 0.649, 15.397], [2.496, 3.026, 15.397], [0.227, 1.7, 11.739], [-1.29, 3.542, 11.739]], "layer": [0, 0, 0, 0, 0, 0, 0, 0, 0, 0, 0, 0, 0, 0, 0, 1, 1, 1, 1, 1, 1, 1, 1, 1, 1, 1, 1, 1, 1, 1]}, "run_times": ["r²SCAN+rVV10 relaxation of the lattice in the DFT code, 2 runs (30 atoms): 536 to 592 s each on 16 vCPUs (Intel Xeon).", "r²SCAN+rVV10 relaxation, 3 runs (15 to 30 atoms): 82 to 533 s each on 16 vCPUs (Intel Xeon).", "r²SCAN+rVV10 single points, 16 runs (30 atoms): 54 to 419 s each on 16 vCPUs (AMD EPYC, Intel Xeon).", "r²SCAN+rVV10 band edges, 4 runs (15 to 30 atoms): 7 to 11 s each on 16 vCPUs (AMD EPYC).", "r²SCAN spin–orbit band edges, 2 runs (15 to 30 atoms): 25 to 52 s each on 60 vCPUs (AMD EPYC).", "HSE06 band edges, 2 runs (15 to 30 atoms): 51 to 90 s each on 16 vCPUs (AMD EPYC)."]}